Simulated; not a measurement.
{"layers_of": "CH2CHCH2", "formula": "C3H5", "series": "Only the coverage changes.", "face": "NiAl(110)", "about": "Part of a network of reactions for the thermal atomic layer deposition of NiAl on itself. The slab was cut from the crystal at rev-vdW-DF2's lattice (a = 2.881 Å), and is 6.2 Å thick, with its lowest 50% of atoms held and Al and Ni outermost. In rev-vdW-DF2 it had the lowest surface energy of 8 endings of 5 low-index faces that aren't polar, each in its smallest cell, at chemical potentials midway between those of the film's equilibria with its two neighbouring solids. In rev-vdW-DF2's tests of this slab with Cl, CO and an adatom, a finer k-mesh than the energies' moved an energy of adsorption by up to 0.02 eV (1.2%), a wider cell (where the site was the same) by 0.01 eV (1.1%), and more held layers by 0.04 eV (2.9%), where the percentages are of those energies' mean size.", "method": "Plane-wave PAW DFT in our DFT code. rev-vdW-DF2 made the structures and vibrations, from starts that learned potentials proposed, and r²SCAN+rVV10, optB88-vdW and RPBE are single points on those structures. optB88-vdW is close kin to rev-vdW-DF2, so their agreement shows little. RPBE has no dispersion, so it binds large fragments too weakly, to the slab and to each other. A star marks what is adsorbed. Energies are electronic, with no zero-point energy unless they say so. PET-MAD ran with D3 dispersion. The slab is Al32Ni32, with its lowest 32 atoms held, in a cell of 0.94 nm² by 25 Å, with a dipole correction. Its k-mesh is 2×2 shifted for structures and 3×3 for energies, which are extrapolated from a Gaussian smearing of 0.2 eV. Each energy had a search for lower electronic states. rev-vdW-DF2's also tested for a magnet, and the other methods have spin only where it found one. Each layer is the lowest that was found with every copy whole and touching the slab, and with no atom of the slab over about 1.8 Å from its site. It has to repeat with the cell, so an order that doesn't fit is missed. Copies may not come within bonding distance, of about 1.25 single bonds, except by metal, Si or B atoms, or as bare P. Nothing here tests a layer against breaking up, or against a compound of the film.", "known_errors": ["Against 9 binding energies of H, O and small molecules on Ru, Rh and Ir, derived from measurements, the mean absolute error was 0.33 eV (29% of the mean size) in rev-vdW-DF2, 0.49 (43%) in r²SCAN+rVV10, 0.33 (29%) in optB88-vdW and 0.29 (25%) in RPBE. In rev-vdW-DF2, all of them were too strong. RPBE's error is mostly that of NH₃ and two alkanes, which it binds too weakly or not at all. In rev-vdW-DF2, 7 differences between them of over 0.2 eV (0.61 on average) were 25% off, and 100% had the right sign. So rev-vdW-DF2 missed our pass mark (0.2 eV and 25%, with differences under 50% off and 85% right in sign). Trends between faces are barely tested. No measured case had a halogen, a precursor or a large ligand, or was on Mo or a compound.", "Against the 7 densest layers seen in vacuum on Ru and Rh, the mean absolute error was 0.10 of a layer (17% of the mean size) in rev-vdW-DF2, 0.14 (23%) in r²SCAN+rVV10, 0.10 (17%) in optB88-vdW and 0.08 (14%) in RPBE. Ours end where one more molecule binds by under 30 kT, partly at assumed temperatures, and Cl's and Br's were 56% and 31% too dense in rev-vdW-DF2, though slow sticking may limit the measured ones. Against 2 measured falls of binding with coverage on Ru, the mean absolute error was 0.18 eV (41% of the mean size) in rev-vdW-DF2, 0.15 (34%) in r²SCAN+rVV10, 0.18 (40%) in optB88-vdW and 0.07 (16%) in RPBE. So rev-vdW-DF2 met our pass mark (20% in the layers, and 0.2 eV and 50% in the falls). No measured case was of a large ligand, or on Mo or a compound.", "For 42 random fragments and faces, a search twice as long from another seed differed by 0.010 eV a copy on average over 216 counts (4% of their mean change with coverage), and 0.24 at worst, where no atom of the slab had moved by over 0.8 Å. Where one had, it was 0.037 eV a copy on average over 69 counts (11% of their mean change with coverage), and 0.23 at worst.", "In 54 random cases with no spin in the narrower cells, VASP's r²SCAN+rVV10 gave the changes in a copy's mean energy with coverage within 0.011 eV of this program's on average (2.4% of their mean size), and 0.05 eV at worst."], "search": "At each count the learned potential PET-MAD began 80 to 96 relaxations, of ordered and random arrangements and of changes to the lowest. Another learned potential also ranked the lowest, with short anneals. DFT relaxed up to 5 of each count, and a lower one may exist.", "reaction": "3 CH4(g) → CH2CHCH2* + 3.5 H2(g)", "how_to_read": "A further copy's energy is the mean for those added since the row before. Structures have z from the clean slab's highest atom, and leave out H. Distances between copies leave out H.", "clean_face_in_rev-vdW-DF2": {"sides_Å": [[9.98, 0.0], [-3.33, 9.41]], "repeats_of_its_smallest_cell": 8, "work_function_eV": 4.89, "highest_atoms_Å": "Al 5.82 4.70 -2.10; Al 0.83 4.70 -2.10; Al 4.16 2.35 -2.10; Al 7.48 0.00 -2.10; Al 9.15 2.35 -2.10; Al 2.49 0.00 -2.10; Al 2.49 7.06 -2.10; Al 7.48 7.06 -2.10; Ni 4.99 7.06 -2.13; Ni 0.00 7.06 -2.13; Ni 3.33 4.70 -2.13; Ni 6.65 2.35 -2.13; Ni 8.32 4.70 -2.13; Ni 1.66 2.35 -2.13; Ni 4.99 0.00 -2.13; Ni 9.98 0.00 -2.13; Al 4.16 5.88 0.00; Al -0.83 5.88 0.00; Al 2.49 3.53 0.00; Al 5.82 1.18 0.00; Al 7.48 3.53 0.00; Al 0.83 1.18 0.00; Al 0.83 8.23 0.00; Al 5.82 8.23 0.00; Ni 6.65 5.88 -0.18; Ni 1.66 5.88 -0.18; Ni 4.99 3.53 -0.18; Ni 8.32 1.18 -0.18; Ni 0.00 3.53 -0.18; Ni 3.33 1.18 -0.18; Ni 3.33 8.23 -0.18; Ni -1.66 8.23 -0.18"}, "layers": [{"copies": 1, "per_nm²": 1.1, "each_further_copy_eV": {"rev-vdW-DF2": 2.89, "r²SCAN+rVV10": 3.13, "optB88-vdW": 2.88, "RPBE": 3.93, "range": "1.05 eV, 33% of their mean size (0.25 eV without RPBE)", "signs": "agree"}, "in_rev-vdW-DF2": {"copies_by_their_bonds": {"C to 1 Al; C to 1 Ni (×2)": 1}, "bonds_to_the_slab_Å": {"C–Al": "2.08", "C–Ni": "2.12 to 2.21"}, "mean_bader_charge_e": -0.7, "work_function_eV": 4.38, "largest_move_of_a_slab_atom_Å": 0.26, "structure_Å": "C 8.68 5.95 2.15; C 7.28 5.53 2.10; C 6.17 6.40 2.07"}}, {"copies": 2, "per_nm²": 2.1, "each_further_copy_eV": {"rev-vdW-DF2": 3.06, "r²SCAN+rVV10": 3.25, "optB88-vdW": 3.09, "RPBE": 4.29, "range": "1.23 eV, 36% of their mean size (0.19 eV without RPBE)", "signs": "agree"}, "mean_of_all_copies_eV": {"rev-vdW-DF2": 2.97, "r²SCAN+rVV10": 3.19, "optB88-vdW": 2.98, "RPBE": 4.11}, "in_rev-vdW-DF2": {"copies_by_their_bonds": {"C to 1 Ni (×3)": 1, "C to 1 Al; C to 1 Ni (×2)": 1}, "bonds_to_the_slab_Å": {"C–Al": "2.08", "C–Ni": "2.06 to 2.23"}, "to_the_nearest_other_copy_Å": "3.41", "mean_bader_charge_e": -0.58, "work_function_eV": 4.02, "largest_move_of_a_slab_atom_Å": 0.26, "structure_Å": "C -1.52 1.53 1.98; C -0.95 2.88 2.00; C 0.43 3.18 2.07; C -1.05 6.29 2.10; C -1.05 7.75 2.06; C -2.20 8.56 2.08"}}, {"copies": 3, "per_nm²": 3.2, "each_further_copy_eV": {"rev-vdW-DF2": 3.07, "r²SCAN+rVV10": 3.29, "optB88-vdW": 3.08, "RPBE": 4.35, "range": "1.28 eV, 37% of their mean size (0.22 eV without RPBE)", "signs": "agree"}, "mean_of_all_copies_eV": {"rev-vdW-DF2": 3.01, "r²SCAN+rVV10": 3.23, "optB88-vdW": 3.02, "RPBE": 4.19}, "in_rev-vdW-DF2": {"copies_by_their_bonds": {"C to 1 Ni (×3)": 2, "C to 1 Al; C to 1 Ni (×2)": 1}, "bonds_to_the_slab_Å": {"C–Al": "2.08", "C–Ni": "2.04 to 2.25"}, "to_the_nearest_other_copy_Å": "3.41 to 3.53", "mean_bader_charge_e": -0.56, "work_function_eV": 3.77, "largest_move_of_a_slab_atom_Å": 0.3, "structure_Å": "C -1.55 1.47 2.00; C -1.00 2.82 2.02; C 0.38 3.13 2.10; C -1.01 6.24 2.11; C -1.08 7.71 2.06; C -2.28 8.45 2.08; C 3.77 1.48 1.95; C 3.98 2.93 2.00; C 5.24 3.56 2.14"}}, {"copies": 4, "per_nm²": 4.3, "each_further_copy_eV": {"rev-vdW-DF2": 3.09, "r²SCAN+rVV10": 3.33, "optB88-vdW": 3.06, "RPBE": 4.58, "range": "1.52 eV, 43% of their mean size (0.27 eV without RPBE)", "signs": "agree"}, "mean_of_all_copies_eV": {"rev-vdW-DF2": 3.03, "r²SCAN+rVV10": 3.25, "optB88-vdW": 3.03, "RPBE": 4.29}, "in_rev-vdW-DF2": {"copies_by_their_bonds": {"C to 1 Ni (×3)": 2, "C to 1 Al; C to 1 Ni (×2)": 2}, "bonds_to_the_slab_Å": {"C–Al": "2.08", "C–Ni": "2.03 to 2.23"}, "to_the_nearest_other_copy_Å": "3.29 to 3.30", "mean_bader_charge_e": -0.64, "work_function_eV": 3.65, "largest_move_of_a_slab_atom_Å": 0.26, "structure_Å": "C -0.16 10.23 1.94; C -0.63 8.84 1.98; C -2.00 8.49 2.09; C 4.23 5.44 2.13; C 4.43 3.98 2.05; C 5.69 3.36 2.05; C 2.99 8.49 2.09; C 4.36 8.84 1.98; C 4.83 10.23 1.94; C -0.79 5.43 2.13; C -0.57 3.98 2.05; C 0.71 3.38 2.05"}}, {"copies": 5, "per_nm²": 5.3, "each_further_copy_eV": {"rev-vdW-DF2": 4.42, "r²SCAN+rVV10": 4.78, "optB88-vdW": 4.28, "RPBE": 5.56, "range": "1.28 eV, 27% of their mean size (0.50 eV without RPBE)", "signs": "agree"}, "mean_of_all_copies_eV": {"rev-vdW-DF2": 3.31, "r²SCAN+rVV10": 3.56, "optB88-vdW": 3.28, "RPBE": 4.54}, "in_rev-vdW-DF2": {"copies_by_their_bonds": {"C to 1 Ni (×3)": 2, "C to 1 Al; C to 1 Ni (×2)": 1, "C to 1 Al": 1, "C to 1 Al and 1 Ni; H to 1 Ni": 1}, "bonds_to_the_slab_Å": {"C–Al": "2.07 to 2.19", "C–Ni": "2.04 to 2.28", "H–Ni": "1.75"}, "to_the_nearest_other_copy_Å": "3.13 to 3.27", "mean_bader_charge_e": -0.6, "work_function_eV": 3.97, "largest_move_of_a_slab_atom_Å": 0.37, "structure_Å": "C -1.14 7.79 2.03; C -1.43 9.17 1.94; C -0.40 10.21 1.87; C -0.52 3.97 1.99; C 0.70 3.27 2.00; C 2.00 3.94 1.99; C 5.40 3.05 2.04; C 5.29 4.46 1.96; C 6.45 5.35 1.90; C 5.79 10.40 3.97; C 5.16 9.73 3.00; C 5.56 8.41 2.46; C 1.58 7.49 4.08; C 2.22 7.36 2.91; C 2.29 8.35 1.81"}}, {"copies": 8, "per_nm²": 8.5, "each_further_copy_eV": {"rev-vdW-DF2": 4.69, "r²SCAN+rVV10": 5.06, "optB88-vdW": 4.47, "RPBE": 6.0, "range": "1.53 eV, 30% of their mean size (0.59 eV without RPBE)", "signs": "agree"}, "mean_of_all_copies_eV": {"rev-vdW-DF2": 3.82, "r²SCAN+rVV10": 4.12, "optB88-vdW": 3.72, "RPBE": 5.09}, "in_rev-vdW-DF2": {"copies_by_their_bonds": {"C to 1 Al and 1 Ni; H to 1 Ni": 4, "C to 1 Al": 4}, "bonds_to_the_slab_Å": {"C–Al": "2.07 to 2.11", "C–Ni": "2.28", "H–Ni": "1.77"}, "to_the_nearest_other_copy_Å": "2.96", "mean_bader_charge_e": -0.64, "work_function_eV": 4.25, "largest_move_of_a_slab_atom_Å": 0.23, "structure_Å": "C -1.80 6.64 4.03; C -1.58 6.05 2.85; C -2.04 6.57 1.53; C 4.85 1.93 4.03; C 5.07 1.34 2.86; C 4.61 1.87 1.53; C 1.52 4.29 4.03; C 1.75 3.70 2.86; C 1.28 4.22 1.53; C 4.85 8.99 4.03; C 5.07 8.40 2.86; C 4.61 8.92 1.53; C 1.25 1.00 4.68; C 1.61 0.79 3.41; C 0.68 0.81 2.25; C 4.58 5.71 4.68; C 4.94 5.49 3.41; C 4.01 5.51 2.25; C 7.90 3.35 4.68; C 8.26 3.14 3.41; C 7.33 3.16 2.25; C 0.68 7.86 2.25; C 1.61 7.84 3.41; C 1.25 8.06 4.68"}}], "denser_layers": "With 9 copies PET-MAD's relaxations left no such layer: two copies came within bonding distance (31 starts); a copy rose out of contact with the slab (1 start). DFT didn't try that count. So the last row is where the search ended, and a real layer may saturate before or after it.", "whether_the_methods_agree_on_further_copies": {"margin_eV": 0.05, "on_each_member's_sign": {"agree": 6, "disagree": 0}, "on_each_pair's_order": {"agree": 12, "disagree": 0, "too_close_to_tell": 3}}, "run_times": ["a search for a fragment's layers with the learned potential PET-MAD (144 atoms): 3,710 s on 16 vCPUs (Intel Xeon).", "anneals by molecular dynamics, and relaxations with a learned potential, and not DFT, 6 runs (72 to 128 atoms): 43 to 107 s each on one shared H100.", "relaxations with a learned potential, and not DFT, 6 runs (72 to 128 atoms): 1 to 2 s each on one shared H100.", "rev-vdW-DF2 relaxation of a slab in our DFT code, 27 runs (64 to 128 atoms): 23 to 225 s each on 16 vCPUs (AMD EPYC).", "rev-vdW-DF2 single point on a slab in our DFT code, with a search for lower electronic states, 8 runs (64 to 128 atoms): 12 to 715 s each on 16 vCPUs (AMD EPYC, Intel Xeon).", "r²SCAN+rVV10 single point on a slab in our DFT code, with a search for lower electronic states, 7 runs (64 to 128 atoms): 68 to 131 s each on 16 vCPUs (AMD EPYC).", "optB88-vdW single point on a slab in our DFT code, with a search for lower electronic states, 7 runs (64 to 128 atoms): 25 to 49 s each on 16 vCPUs (AMD EPYC).", "RPBE single point on a slab in our DFT code, with a search for lower electronic states, 7 runs (64 to 128 atoms): 17 to 41 s each on 16 vCPUs (AMD EPYC)."]}